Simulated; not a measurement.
{"material": "amorphous SiO₂/largely crystalline HfO₂ with an oxide layer of Tm", "family": "dipole layers between amorphous silica and largely crystalline hafnia", "design": {"dopant": "Tm", "codopant": null, "share": 50}, "added_cations_1e14_per_cm2": {"Tm": 7.26}, "method": "Learned potentials made this structure. NEP89 quenched the two films, and PET-MAD relaxed them, and then, with every mass set to 25 u, melted the middle of the stack at 5000 K, held it at 3200 K for 4.5 ps, cooled it to 1400 K in 9 ps and then to 100 K, and relaxed it. r²SCAN in our DFT code at 500 eV (PAW, Γ point, dipole correction) then relaxed it for up to 12 steps, towards 0.12 eV/Å. Atoms tagged 0 stayed where the potentials put them, and those tagged 2 moved as one body. The undoped stacks' and crystalline oxides' values were calculated beforehand in our DFT code, with the same PAW files. A threshold shift is the vacuum step of a blank, which is the same stack with a layer of HfO₂, less this stack's. The learned potential is poor for open 4f shells, so it melted Lu in place of Tm, and only the DFT relaxation tells the two apart. There Tm is trivalent, with its 4f electrons held in the core, so their levels are left out of the gap.", "check_against_measurements": "This method missed its check: for six elements, differences between mean shifts were 0.32 V off, where 0.25 was allowed and predicting no change gives 0.44. That supports a large change's direction, and not its size. The other quantities are unchecked. No measured shift was compared for Tm.", "limits": "There is no silicon channel, gate metal or fixed charge, and the layer was put at the interface by hand. The potentials have no explicit long-range electrostatics. PET-MAD's energies favour large dipoles more than r²SCAN's do, so it probably exaggerates differences between layers. The slab's free faces can set its gap. The melt's height is fixed by an assumed volume for each oxide, which the added thickness mostly repeats.", "note": "This is one small glass. Its step scatters from glass to glass by 0.6 to 1.2 V, depending on the layer, so only the mean of many is a prediction. A state's shares are as our DFT code divides it among the atoms, and another division would give other shares.", "caution": "Some of these results are doubtful; see the notes after them.", "zero_of_the_shifts": "The blank only adds HfO₂ to HfO₂, which should shift nothing, yet its vacuum step lies 0.26 ± 0.05 V from that of the stack with no layer, for an unknown cause. So the zero of these shifts is unsure by about that much, and those from the blank were mostly more negative than the measured ones.", "threshold_shift_of_all_cells_V": {"mean": -0.266, "standard_error": 0.083, "cells": 126, "mean_from_the_stack_with_no_layer": -0.01}, "r2SCAN": {"vacuum_step_hafnia_less_silica_eV": -1.095, "slab_gap_eV": 4.167, "highest_filled_state_shares": {"O": 0.96, "Si": 0.01, "Hf": 0.02, "Tm": 0.01}, "lowest_empty_state_shares": {"O": 0.39, "Si": 0.0, "Hf": 0.61, "Tm": 0.0}, "threshold_shift_V": -0.735, "largest_force_left_eV_per_angstrom": 0.1, "dopants": {"Tm": {"effective_coordination_number": 5.13, "oxygen_bond_angstrom": 2.196, "share_of_its_oxygens_on_Si": 0.65, "share_of_its_oxygens_on_Hf": 0.48}}, "Si_O_Si_bridges": 37, "oxygens_on_one_Si": 21, "O_O_bonds": 0}, "structure_from_the_learned_potentials": {"cell_angstrom": [10.5, 10.5, 29.0], "elements": "O O Si O O Si O O O O Si Si O Si O O Si Si Si O Si O O O Si Si O O O O Si Si O O O O Si O O O O O Si O Si Si O Si O O O O Si O O O O O O O O Si O Si Si Si O O Si O O O O O Hf O O O O O O Hf Hf Hf Hf O Hf Hf O O O O O O O Hf O Hf O O O O O O Hf O Hf Hf O O Hf O Hf O O O O O Hf Hf Hf O O Hf O O O Hf O O O Hf Hf O O Hf O O O O Hf Hf O O O Tm O O O Tm O O O O Tm Tm O Tm Tm Tm O O Tm O", "tags": "10011100110111100111001010010100011010000001010000110001011001111111010121122121211112211111222221211221122211222122111111112222111221221211222211111111111111111111", "positions_angstrom": [[9.506, 9.54, 15.972], [4.109, 6.675, 7.431], [1.584, 4.051, 7.955], [8.976, 9.301, 12.126], [6.678, 6.614, 16.357], [1.958, 3.029, 10.594], [2.352, 7.379, 5.678], [8.678, 5.124, 7.572], [2.315, 1.76, 9.639], [8.766, 3.5, 9.7], [1.629, 8.667, 6.399], [9.297, 2.978, 13.983], [10.277, 6.787, 12.835], [1.469, 8.852, 9.607], [3.014, 0.454, 13.075], [1.655, 8.47, 8.025], [7.398, 9.168, 8.488], [6.33, 7.881, 15.311], [9.234, 10.03, 10.714], [4.846, 4.282, 18.649], [3.836, 0.393, 6.256], [2.869, 3.189, 7.487], [7.491, 7.942, 14.145], [0.127, 3.354, 7.79], [5.194, 2.413, 14.663], [7.943, 5.652, 6.208], [7.91, 9.407, 5.388], [1.725, 8.143, 13.478], [6.96, 10.434, 7.568], [2.79, 9.733, 9.848], [5.672, 6.67, 7.851], [6.789, 10.482, 5.947], [5.194, 10.15, 5.706], [0.051, 9.636, 9.868], [5.302, 9.521, 12.322], [5.534, 3.272, 6.613], [1.29, 7.13, 12.26], [0.074, 8.82, 5.911], [6.182, 8.06, 8.547], [6.534, 6.389, 6.52], [7.602, 4.289, 5.335], [2.514, 9.981, 6.004], [3.943, 3.288, 6.257], [4.51, 0.885, 10.737], [9.007, 8.393, 6.114], [4.476, 0.4, 12.364], [3.984, 0.674, 7.862], [2.973, 6.073, 6.425], [8.116, 2.613, 7.238], [3.692, 1.853, 5.503], [0.446, 2.821, 11.109], [1.859, 4.293, 9.548], [9.042, 3.619, 8.086], [3.614, 4.779, 5.603], [7.008, 1.477, 5.302], [7.12, 6.667, 10.939], [8.846, 6.849, 5.561], [2.905, 3.123, 11.862], [8.77, 3.08, 12.414], [8.65, 8.45, 7.712], [5.913, 5.393, 8.819], [3.478, 0.658, 9.478], [9.028, 1.107, 10.693], [9.375, 2.652, 10.982], [3.356, 4.199, 16.058], [6.088, 5.641, 10.408], [1.451, 7.666, 10.725], [5.028, 5.008, 11.313], [7.038, 2.917, 6.072], [7.823, 9.485, 9.995], [1.665, 5.462, 7.177], [4.819, 7.631, 14.769], [0.603, 6.027, 23.691], [1.018, 1.467, 16.408], [3.055, 4.315, 19.517], [8.243, 7.768, 21.682], [5.522, 0.773, 21.878], [1.208, 0.447, 18.818], [8.287, 2.516, 23.637], [3.818, 9.519, 19.869], [0.597, 2.527, 23.696], [5.509, 6.176, 18.128], [2.832, 7.689, 19.455], [0.216, 6.314, 17.902], [1.631, 1.072, 14.423], [0.596, 9.53, 23.698], [6.995, 4.267, 23.264], [8.15, 7.613, 19.547], [6.336, 8.094, 18.849], [4.769, 4.923, 16.384], [1.789, 2.742, 19.583], [7.061, 2.548, 19.816], [8.243, 4.265, 21.679], [8.287, 9.513, 23.643], [5.522, 4.272, 21.874], [1.745, 7.778, 23.269], [0.272, 0.775, 21.88], [2.961, 0.941, 19.591], [2.993, 7.784, 21.682], [4.193, 1.016, 18.006], [1.756, 5.906, 19.266], [8.243, 0.764, 21.684], [5.522, 7.776, 21.876], [9.601, 2.502, 19.947], [5.726, 2.472, 18.319], [0.27, 7.777, 21.882], [4.407, 2.523, 22.163], [6.993, 7.768, 23.267], [6.825, 0.532, 18.238], [10.003, 4.307, 17.978], [1.743, 0.777, 23.272], [8.292, 6.012, 23.637], [9.658, 2.522, 22.166], [9.131, 7.42, 17.869], [5.846, 2.521, 23.691], [3.038, 9.529, 23.642], [9.384, 1.052, 17.797], [9.492, 5.987, 20.032], [8.342, 4.236, 19.41], [0.588, 9.946, 17.143], [0.461, 2.471, 18.091], [3.59, 2.756, 15.128], [4.189, 6.206, 19.988], [8.339, 0.878, 19.56], [2.994, 4.276, 21.678], [3.044, 6.028, 23.632], [3.041, 2.531, 23.64], [9.66, 6.022, 22.165], [2.694, 5.153, 14.906], [9.027, 9.502, 19.985], [7.025, 5.792, 19.432], [9.656, 9.524, 22.169], [6.992, 0.768, 23.269], [7.277, 3.819, 17.636], [5.85, 6.021, 23.688], [4.41, 6.024, 22.16], [2.058, 5.736, 12.488], [0.272, 4.272, 21.88], [4.271, 2.47, 20.089], [1.26, 8.238, 18.233], [1.748, 4.275, 23.267], [4.406, 9.525, 22.167], [5.845, 9.521, 23.695], [2.993, 0.782, 21.685], [2.412, 3.928, 17.358], [7.899, 0.48, 16.209], [5.672, 3.86, 14.076], [3.949, 7.609, 17.71], [5.988, 2.103, 16.053], [2.782, 7.687, 15.315], [8.463, 1.918, 14.819], [0.739, 6.576, 15.963], [5.319, 1.378, 13.437], [0.461, 2.957, 14.066], [6.994, 8.413, 12.145], [3.796, 4.582, 12.933], [6.368, 9.33, 16.097], [0.536, 5.247, 14.25], [7.027, 4.529, 15.649], [9.974, 8.752, 14.0], [0.191, 0.178, 13.674], [8.981, 4.48, 14.639], [5.199, 9.574, 17.896], [2.01, 9.678, 15.758]]}, "structure_after_r2SCAN": {"cell_angstrom": [10.5, 10.5, 29.0], "elements": "O O Si O O Si O O O O Si Si O Si O O Si Si Si O Si O O O Si Si O O O O Si Si O O O O Si O O O O O Si O Si Si O Si O O O O Si O O O O O O O O Si O Si Si Si O O Si O O O O O Hf O O O O O O Hf Hf Hf Hf O Hf Hf O O O O O O O Hf O Hf O O O O O O Hf O Hf Hf O O Hf O Hf O O O O O Hf Hf Hf O O Hf O O O Hf O O O Hf Hf O O Hf O O O O Hf Hf O O O Tm O O O Tm O O O O Tm Tm O Tm Tm Tm O O Tm O", "tags": "10011100110111100111001010010100011010000001010000110001011001111111010121122121211112211111222221211221122211222122111111112222111221221211222211111111111111111111", "positions_angstrom": [[9.61, 9.602, 15.752], [4.109, 6.675, 7.431], [1.584, 4.051, 7.955], [9.066, 9.322, 12.057], [6.829, 6.667, 16.155], [1.954, 2.99, 10.546], [2.352, 7.379, 5.678], [8.678, 5.124, 7.572], [2.306, 1.724, 9.594], [8.734, 3.537, 9.679], [1.629, 8.667, 6.399], [9.409, 3.035, 13.846], [10.369, 6.783, 12.692], [1.496, 8.885, 9.576], [3.173, 0.405, 12.962], [1.655, 8.47, 8.025], [7.398, 9.168, 8.488], [6.475, 7.897, 15.087], [9.28, 10.071, 10.662], [5.001, 4.338, 18.4], [3.836, 0.393, 6.256], [2.869, 3.189, 7.487], [7.677, 7.933, 13.982], [0.127, 3.354, 7.79], [5.355, 2.433, 14.443], [7.943, 5.652, 6.208], [7.91, 9.407, 5.388], [1.889, 8.074, 13.272], [6.96, 10.434, 7.568], [2.835, 9.724, 9.856], [5.672, 6.67, 7.851], [6.789, 10.482, 5.947], [5.194, 10.15, 5.706], [0.104, 9.71, 9.822], [5.434, 9.504, 12.141], [5.534, 3.272, 6.613], [1.375, 7.068, 12.088], [0.074, 8.82, 5.911], [6.182, 8.06, 8.547], [6.534, 6.389, 6.52], [7.602, 4.289, 5.335], [2.514, 9.981, 6.004], [3.943, 3.288, 6.257], [4.592, 0.921, 10.634], [9.007, 8.393, 6.114], [4.61, 0.373, 12.228], [3.984, 0.674, 7.862], [2.973, 6.073, 6.425], [8.116, 2.613, 7.238], [3.692, 1.853, 5.503], [0.436, 2.783, 11.018], [1.881, 4.282, 9.539], [9.042, 3.619, 8.086], [3.614, 4.779, 5.603], [7.008, 1.477, 5.302], [7.326, 6.568, 10.841], [8.846, 6.849, 5.561], [2.908, 3.046, 11.81], [8.786, 3.132, 12.326], [8.65, 8.45, 7.712], [5.913, 5.393, 8.819], [3.496, 0.653, 9.456], [8.981, 1.132, 10.607], [9.365, 2.66, 10.913], [3.521, 4.256, 15.831], [6.25, 5.562, 10.377], [1.463, 7.618, 10.57], [5.186, 4.968, 11.299], [7.038, 2.917, 6.072], [7.861, 9.48, 9.977], [1.665, 5.462, 7.177], [4.996, 7.592, 14.495], [0.779, 6.094, 23.386], [1.174, 1.495, 16.179], [3.202, 4.372, 19.227], [8.419, 7.835, 21.378], [5.699, 0.84, 21.573], [1.32, 0.513, 18.583], [8.464, 2.583, 23.332], [3.97, 9.579, 19.572], [0.774, 2.594, 23.392], [5.666, 6.23, 17.887], [2.979, 7.746, 19.178], [0.339, 6.396, 17.687], [1.736, 1.095, 14.198], [0.772, 9.597, 23.393], [7.172, 4.334, 22.959], [8.284, 7.692, 19.257], [6.465, 8.155, 18.59], [4.937, 4.966, 16.134], [1.949, 2.797, 19.316], [7.225, 2.613, 19.543], [8.419, 4.332, 21.374], [8.464, 9.58, 23.338], [5.698, 4.34, 21.569], [1.921, 7.845, 22.964], [0.449, 0.842, 21.576], [3.092, 1.002, 19.3], [3.169, 7.851, 21.377], [4.304, 1.078, 17.712], [1.922, 5.962, 18.99], [8.419, 0.832, 21.38], [5.698, 7.843, 21.571], [9.764, 2.566, 19.659], [5.864, 2.525, 18.071], [0.447, 7.844, 21.577], [4.583, 2.59, 21.858], [7.17, 7.835, 22.962], [6.944, 0.565, 18.005], [10.155, 4.366, 17.698], [1.919, 0.844, 22.967], [8.468, 6.079, 23.332], [9.835, 2.589, 21.861], [9.269, 7.526, 17.586], [6.022, 2.588, 23.386], [3.215, 9.596, 23.337], [9.513, 1.11, 17.524], [9.665, 6.071, 19.718], [8.497, 4.295, 19.115], [0.678, 9.991, 16.928], [0.606, 2.522, 17.836], [3.746, 2.857, 14.847], [4.348, 6.276, 19.698], [8.489, 0.939, 19.275], [3.17, 4.343, 21.373], [3.22, 6.095, 23.328], [3.217, 2.598, 23.335], [9.837, 6.089, 21.86], [2.826, 5.248, 14.74], [9.197, 9.568, 19.688], [7.192, 5.858, 19.17], [9.833, 9.592, 21.864], [7.168, 0.835, 22.964], [7.403, 3.896, 17.386], [6.026, 6.088, 23.383], [4.587, 6.091, 21.855], [2.108, 5.654, 12.285], [0.449, 4.339, 21.575], [4.437, 2.509, 19.795], [1.387, 8.302, 18.022], [1.924, 4.342, 22.962], [4.582, 9.592, 21.862], [6.022, 9.588, 23.39], [3.17, 0.849, 21.38], [2.575, 3.962, 17.112], [7.998, 0.496, 15.985], [5.857, 3.852, 13.836], [4.077, 7.669, 17.41], [6.102, 2.129, 15.85], [2.95, 7.702, 15.12], [8.573, 1.991, 14.682], [0.862, 6.67, 15.753], [5.479, 1.354, 13.264], [0.561, 2.988, 13.901], [7.118, 8.361, 11.991], [3.856, 4.53, 12.819], [6.453, 9.361, 15.833], [0.654, 5.284, 14.102], [7.148, 4.589, 15.4], [10.165, 8.75, 13.858], [0.332, 0.194, 13.408], [9.124, 4.54, 14.482], [5.306, 9.631, 17.64], [2.043, 9.669, 15.507]]}, "notes_on_the_results": {"known_limit": "Where our DFT code holds a lanthanide's 4f shell in the core, it uses pslibrary's PAW files with an added f projector. That projector was set by agreement with VASP, so a repeat in VASP isn't wholly independent. "}, "run_times": ["melt and quench of 2 cells with the learned potential PET-MAD, 64 runs (164 atoms): 2,026 to 4,630 s each on 4 vCPUs (AMD EPYC, Intel Xeon).", "r²SCAN relaxation in our DFT code, 127 runs (164 atoms): 117 to 1,345 s each on 16 vCPUs (AMD EPYC, Intel Xeon).", "HSE06 single point in our DFT code, 4 runs (164 atoms): 503 to 930 s each on 16 vCPUs (AMD EPYC, Intel Xeon)."]}